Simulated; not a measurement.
{"formula": "Y2Sb2O", "space_group": "C2/m", "property": "Bader charges", "method": {"name": "r²SCAN+rVV10, with Bader's analysis of the density", "program": "our DFT code", "known_error": "In our tests on over 100 crystals, our DFT code's and VASP's mean charges of an element differed by 0.01 e in the median, and by about 0.3 e at most, in perchlorates, where our DFT code's match a calculation with all the electrons."}, "notes": ["Sites are numbered by element in the order of the structure's list, and are given only where an element's atoms differ by 0.05 e or more.", "A Bader charge is not an oxidation state: in a salt it's usually smaller, and in an alloy it also counts how the atoms share the space.", "Our own script averages the atoms' charges, and gives any maximum of the density on a bond between two like atoms of a non-metal or metalloid to those atoms.", "Electrons between the atoms, as in an electride, count as an atom's unless the density has a maximum there.", "The values leave out spin–orbit coupling."], "values": {"mean_charges_e": {"Y": 1.88, "Sb": -1.15, "O": -1.45}, "charges_of_unlike_sites_e": {"Y1": 1.77, "Y2": 1.99, "Sb1": -1.09, "Sb2": -1.2}, "mean_basin_volumes_Å3": {"Y": 15.3, "Sb": 39.1, "O": 13.8}}, "structure": {"cell": {"a": 13.022, "b": 4.093, "c": 10.911, "beta": 122.6}, "sites": [["Y", "4i", 0.0267, 0, 0.1927], ["Y", "4i", 0.1986, 0, 0.5868], ["Sb", "4i", 0.3688, 0, 0.9381], ["Sb", "4i", 0.4539, 0, 0.346], ["O", "4i", 0.2097, 0, 0.3907]], "relaxed_in": "r²SCAN+rVV10", "starting_structure": "a calculated one from the Alexandria database"}, "ground_state": {"method": "r²SCAN+rVV10", "program": "our DFT code", "energy_above_hull_meV_per_atom": 87, "magnetic_order": "none"}, "run_times": {"this_property": ["Our DFT code, r²SCAN+rVV10 single point with Bader charges (10 atoms, 400 k-points): 20 s on 16 vCPUs (Intel Xeon)."]}}